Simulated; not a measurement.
{"formula": "CdTe", "space_group": "I4/m", "property": "Bader charges", "method": {"name": "r²SCAN+rVV10, with Bader's analysis of the density", "program": "our DFT code", "known_error": "In our tests on over 100 crystals, our DFT code's and VASP's mean charges of an element differed by 0.01 e in the median, and by about 0.3 e at most, in perchlorates, where our DFT code's match a calculation with all the electrons."}, "notes": ["A Bader charge is not an oxidation state: in a salt it's usually smaller, and in an alloy it also counts how the atoms share the space.", "Our own script averages the atoms' charges, and gives any maximum of the density on a bond between two like atoms of a non-metal or metalloid to those atoms.", "The values leave out spin–orbit coupling.", "The remaining notes are on the crystal's structure and ground state.", "The gap in r²SCAN+rVV10 is typically 20 to 30% too narrow, by our tests.", "With spin–orbit coupling a gap in r²SCAN+rVV10 is usually too narrow, so it needn't be nearer the real one than the gap without."], "values": {"mean_charges_e": {"Cd": 0.62, "Te": -0.62}, "mean_basin_volumes_Å3": {"Cd": 25.4, "Te": 46.6}}, "structure": {"cell": {"a": 11.966, "c": 4.562}, "sites": [["Cd", "8h", 0.1246, 0.3067, 0], ["Te", "8h", 0.1043, 0.7297, 0]], "relaxed_in": "r²SCAN+rVV10", "starting_structure": "a calculated one from the Alexandria database"}, "ground_state": {"method": "r²SCAN+rVV10", "program": "our DFT code", "energy_above_hull_meV_per_atom": 138, "magnetic_order": "none"}, "notes_on_the_results": {"notes": ["The basins leave out 12% of the cell, where the density is under 0.001 electrons per bohr³.", "The remaining notes are on the crystal's structure and ground state.", "The crystal lies 138 meV per atom above another structure of this formula, a measured one (COD 9008840) in space group F-43m."]}, "run_times": {"this_property": ["Our DFT code, r²SCAN+rVV10 single point with Bader charges (8 atoms, 160 k-points): 42 s on 4 vCPUs (Intel Xeon)."]}}